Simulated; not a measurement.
{"formula": "RbNa7Co2O6", "space_group": "C2/m", "property": "effective masses", "method": {"name": "r²SCAN without spin–orbit coupling or phonons, as the bare bands' conductivity masses, averaged over each edge's carriers at 300 K", "program": "The DFT code and BoltzTraP2 26.3.1"}, "notes": ["A carrier's mass is the harmonic mean over directions.", "The distance to the next band is the least at one k-point, among the states within 0.1 eV of the edge.", "The masses are averaged over magnetic domains.", "The moments are held in their order, which a real crystal may have lost at 300 K. Another order, even of nearly the same energy, can halve or double a heavy mass.", "Values are capped at 50 mₑ. A heavier mass is only rough, and the interpolation's noise can make it far too light.", "The remaining notes are on the crystal's structure and ground state.", "r²SCAN can choose the wrong magnetic order, or give one to a crystal that really has none."], "caution": "Some of these results are doubtful; see the notes after them.", "values": {"electron_mass_mₑ": 0.9, "electron_masses_by_direction_mₑ": {"at 25° from the normal to the ab plane": 0.78, "along b": 0.91, "at 25° from a": 1.0}, "electron_density_of_states_mass_mₑ": 0.86, "effective_density_of_conduction_states_at_300_K_per_cm3": 2e+19, "distance_to_the_next_conduction_band_of_its_spin_eV": 0.3, "hole_mass_mₑ": "over 50", "hole_masses_by_direction_mₑ": {"at 11° from the normal to the ab plane": "over 50", "at 11° from a": "over 50", "along b": "over 50"}, "hole_density_of_states_mass_mₑ": 23, "effective_density_of_valence_states_at_300_K_per_cm3": 2.8e+21, "distance_to_the_next_valence_band_of_its_spin_eV": 0.04}, "structure": {"cell": {"a": 10.603, "b": 4.408, "c": 10.611, "beta": 91.56}, "sites": [["Rb", "2a", 0, 0, 0], ["Na", "2d", 0, 0.5, 0.5], ["Na", "4i", 0.1408, 0, 0.7193], ["Na", "4i", 0.2326, 0, 0.4056], ["Na", "4i", 0.2738, 0, 0.1066], ["Co", "4i", 0.4153, 0, 0.7626], ["O", "4i", 0.3095, 0, 0.8934], ["O", "4i", 0.3213, 0, 0.6062], ["O", "4i", 0.4181, 0, 0.2736]], "relaxed_in": "r²SCAN", "starting_structure": "a measured one from the Crystallography Open Database"}, "ground_state": {"method": "r²SCAN", "program": "dft", "energy_above_hull_meV_per_atom": 0, "magnetic_order": "antiferromagnetic"}, "notes_on_the_results": {"notes": ["Holes: 170 mₑ at 11° from the normal to the ab plane, 320 at 11° from a and 450 along b, with a harmonic mean of 260. Their density-of-states mass, with all bands and valleys, is 22.9 mₑ. At the edge's own wavevector, the next band of its spin lies 0.07 eV lower. Among the states within 0.1 eV of the edge, that vertical distance falls to about 0.04 eV.", "The gap of these bands, 1.22 eV, is well under HSE06's, 2.64, but HSE06 can overstate the gaps of such compounds, so either may be the nearer.", "The magnetic cell is twice as large as the crystal's primitive cell. That folds the bands, so the next band can be the same one, brought from another wavevector.", "The remaining notes are on the crystal's structure and ground state.", "Without a U, the gap in r²SCAN of a compound with moments on an open d shell can be several times too narrow."], "on_the_method": {"known_error": "We have no test on magnets or on bands as narrow as its holes', whose masses depend strongly on the functional, and whose real carriers often hop as small polarons."}}, "run_times": {"this_property": ["r²SCAN single point with band energies, 5 runs (32 atoms, 90 k-points, spin-polarised): from 82 s (bands at 71 k-points) to 2.7 min (bands at 320 k-points) on 16 vCPUs (AMD EPYC), summing to 11 min.", "BoltzTraP2, band interpolation and Boltzmann transport (32 atoms, 12 bands, 400 irreducible k-points): 9 s on 4 vCPUs (AMD EPYC).", "Together these used 2.8 vCPU-hours."]}}